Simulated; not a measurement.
{"formula": "LiTlReCl6", "space_group": "P-31c", "property": "magnetic ground state among collinear orders", "method": {"name": "r²SCAN+rVV10", "program": "dft", "known_error": "On insulators without a U in our tests, it told rightly whether a magnet has a net moment or is an antiferromagnet in 124 of 135, missed measured ordered moments by 0.4 μB on average, and gave an order to 9 of 22 that really have none. Its competing phases and elements may have used any of our builds. Put on one zero, their energies agreed within 0.13 meV per atom in nine of ten, but about one magnetic run in fifty ended in another state."}, "notes": ["The moments are spins alone, and a site's is that within a sphere whose radius is about 0.4 of its atom's shortest bond. That holds only a third to three quarters of a 4d or 5d ion's spin.", "The values with spin–orbit coupling rest on a further run, with no atom moved and the spins started along c. All the others leave it out.", "Without a U, the gap in r²SCAN+rVV10 of a compound with moments on an open d shell can be several times too narrow.", "With spin–orbit coupling a gap in r²SCAN+rVV10 is usually too narrow, so it needn't be nearer the real one than the gap without.", "The magnetic orders were compared without spin–orbit coupling, which is strong on Re, and can change which is lowest.", "The nearest spins form triangles, whose three spins can't all be opposed. So a non-collinear order, which this search leaves out, may be lower."], "caution": "Some of these results are doubtful; see the notes after them.", "values": {"magnetic_order": "antiferromagnetic", "kind_of_order_is_decided_in_this_method": true, "net_moment_μB_per_formula_unit": 0.0, "site_moments_μB": {"Re": [1.81, -1.81], "Cl": [0.05, -0.05]}, "with_spin_orbit": {"sizes_of_spin_moments_μB": {"Re": 1.77}}, "without_it_on_the_same_k_points": {"sizes_of_spin_moments_μB": {"Re": 1.81}}, "list_of_orders": [{"order": "the ground state's order (spins opposed in 2/3 of the Re–Re pairs at 6.36 Å and 1/3 at 7.85 Å)", "energy_meV_per_magnetic_atom": -7.8}, {"order": "spins opposed in 2/3 of the Re–Re pairs at 6.36 Å and half at 7.85 Å", "energy_meV_per_magnetic_atom": -6.9}, {"order": "spins opposed in 2/3 of the Re–Re pairs at 6.36 Å and 2/3 at 7.85 Å", "energy_meV_per_magnetic_atom": -6.1}, {"order": "spins opposed in none of the Re–Re pairs at 6.36 Å and all at 7.85 Å", "energy_meV_per_magnetic_atom": -4.7}, {"order": "parallel spins", "energy_meV_per_magnetic_atom": 0}]}, "structure": {"cell": {"a": 6.355, "c": 13.867}, "sites": [["Li", "2c", "1/3", "2/3", 0.25], ["Tl", "2b", 0, 0, 0], ["Re", "2d", "2/3", "1/3", 0.25], ["Cl", "12i", 0.0198, 0.3752, 0.6513]], "relaxed_in": "r²SCAN+rVV10", "starting_structure": "a calculated one from the Alexandria database"}, "ground_state": {"method": "r²SCAN+rVV10", "program": "dft", "energy_above_hull_meV_per_atom": 37}, "notes_on_the_results": {"notes": ["By their coarse meshes of k-points, the list's energies can be several meV off.", "Spins are opposed in 2/3 of the Re–Re pairs at 6.35 Å and in 1/3 at 7.84 Å. The spins form (100) layers 1.8 to 3.7 Å apart, two up and two down. With its spins parallel, the net moment is 3.00 μB per formula unit, which counts the spin outside the spheres too.", "This is the lowest state found from seven collinear starts. The list's distances and energies, per Re, are from rougher runs with fewer k-points, on the structure relaxed from parallel spins. With the two compared states relaxed and with the full k-points, this state lies 7.8 meV per Re below parallel spins. The list leaves out further states, from −2.4 up.", "The ground state's band edges weren't searched for again with spin–orbit coupling, so its gap with that may be too wide."]}}